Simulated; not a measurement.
{"formula": "Ce5Ge3C", "space_group": "Pm", "property": "a calculation that gave no result", "of": {"calculation": "a calculation under pressure"}, "method": {"name": "a calculation under pressure, for the crystal as relaxed in r²SCAN", "program": "The DFT code for the ground state"}, "notes": ["The remaining notes are on the crystal's structure and ground state.", "r²SCAN leaves the 4f electron of trivalent Ce at the Fermi level, which can make an insulator a metal. A partly filled 4f shell has several states in r²SCAN, and a calculation can end in one that is up to 0.1 eV per atom above the lowest.", "r²SCAN can give a metal moments that are too large, or that the real one lacks, and can choose the wrong order."], "structure": {"cell": {"a": 8.845, "b": 6.38, "c": 8.847, "beta": 119.94}, "sites": [["Ce", "1a", 0, 0, 0], ["Ce", "1a", 0.2188, 0, 0.4492], ["Ce", "1a", 0.4495, 0, 0.2256], ["Ce", "1b", 0.2213, 0.5, 0.9964], ["Ce", "1b", 0.4443, 0.5, 0.4488], ["Ce", "1b", 0.9925, 0.5, 0.2191], ["Ce", "2c", 0.5536, 0.2763, 0.8883], ["Ce", "2c", 0.8861, 0.2247, 0.5554], ["Ge", "1a", 0.2302, 0, 0.8313], ["Ge", "1a", 0.6121, 0, 0.6267], ["Ge", "1a", 0.8174, 0, 0.2082], ["Ge", "1b", 0.2072, 0.5, 0.6121], ["Ge", "1b", 0.622, 0.5, 0.2331], ["Ge", "1b", 0.8281, 0.5, 0.8182], ["C", "2c", 0.215, 0.2483, 0.2171]], "relaxed_in": "r²SCAN", "starting_structure": "a calculated one from the Materials Project"}, "ground_state": {"method": "r²SCAN", "program": "dft", "energy_above_hull_meV_per_atom": 38, "magnetic_order": "ferromagnetic"}, "notes_on_the_results": {"notes": ["A strained cell's calculation didn't finish.", "The remaining notes are on the crystal's structure and ground state.", "The crystal's relaxation began in space group P6_3/mcm with 18 atoms in the primitive cell, and didn't keep that symmetry."]}, "run_times": {"this_calculation": ["r²SCAN relaxation in a fixed cell, with its SCF unconverged (18 atoms, 252 k-points, spin-polarised): 16 min on 16 vCPUs (AMD EPYC).", "r²SCAN relaxation in a fixed cell, unfinished (18 atoms, 252 k-points, spin-polarised): 5.0 h on 32 vCPUs (AMD EPYC).", "Together these used 164 vCPU-hours."]}}